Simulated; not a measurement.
{"formula": "Ca2GeAs2", "space_group": "P2_1/c", "property": "refractive index and optical absorption", "method": {"name": "r²SCAN by independent particles, moved to HSE06's gap, without excitons, local fields, phonons or spin–orbit coupling", "program": "dft", "known_error": "In our tests on 54 crystals with direct gaps over 1.2 eV, it missed the refractive index measured below the gap by 3% on average, while Abbe numbers were about a quarter too high, and absorption near the edge was often only half the measured."}, "structure": {"cell": {"a": 8.102, "b": 8.812, "c": 7.094, "beta": 105.52}, "sites": [["Ca", "4e", 0.0015, 0.1313, 0.2509], ["Ca", "4e", 0.4675, 0.1637, 0.102], ["Ge", "4e", 0.3556, 0.5487, 0.9862], ["As", "4e", 0.2246, 0.1122, 0.6765], ["As", "4e", 0.2423, 0.6171, 0.6512]], "relaxed_in": "r²SCAN", "starting_structure": "a guess, made by putting other elements into another crystal's structure, and relaxing or resizing it with learned potentials"}, "values": {"refractive_index_at_long_wavelengths": 3.5, "electronic_permittivity": 12.3, "refractive_index_at_589_nm": 3.61, "refractive_index_at_589_nm_by_polarisation": {"at 4° from a": 2.92, "along b": 3.46, "nearly perpendicular to the ab plane": 4.35}, "birefringence_at_long_wavelengths": 0.266, "birefringence_at_589_nm": 1.43, "abbe_number": null, "onset_of_direct_absorption_at_1_per_μm_eV": 1.19, "onset_above_band_gap_eV": 0.32, "onset_of_direct_absorption_at_10_per_μm_eV": 1.65, "direct_absorption_at_589_nm_per_μm": 25, "efficiency_of_an_ideal_solar_cell_0.5_μm_thick_by_direct_absorption_percent": 21.2}, "ground_state": {"method": "r²SCAN", "program": "dft", "energy_above_hull_meV_per_atom": 56, "magnetic_order": "none"}, "notes_on_the_results": {"notes": ["Every transition is moved up by 0.25 eV, which makes the least direct gap 1.19 eV, as in HSE06. The band gap in HSE06 is 0.88 eV, and without phonons nothing is absorbed between the two.", "The transition across r²SCAN's least direct gap, at Γ, is weak: its Kane energy 2|p|²/m is 0.26 eV, as a mean over polarisations. The first transition at that point whose mean Kane energy is 1 eV or more lies 0.50 eV higher.", "Some polarisation reaches 1 per μm at 1.19 eV, and at 1.50 eV all of them do, a spread of 0.31 eV. The first polarisation lies along b and the last at 8° from c, 90° apart.", "Up to 8 eV, the mean ε₂, smoothed by 0.1 eV, has peaks of 11 at 1.9 eV and 13 at 3.6 eV.", "Light of 589 nm lies above the direct gap, so the index there is the real part of a complex one, which we haven't tested and which can change fast with the wavelength. The mean index doesn't rise from 656 nm to 486, where it is 4.27 and 3.87, so it has no Abbe number.", "Sunlight (AM1.5G) offers 52.1 mA/cm² above the band gap of 0.88 eV, of which a film 500 nm thick on a mirror, with no reflection at its front, absorbs 39.5 by direct transitions. With only the radiative loss of a perfect absorber with that gap, a film's efficiency would be 21.2%.", "The onsets share the error of HSE06's gap. In our tests on 27 semiconductors to which it gave under 1 eV, HSE06 missed the measured gap by 0.2 eV on average.", "The remaining notes are on the crystal's structure and ground state.", "At its size, the gap in r²SCAN is typically 20 to 40% too narrow, by our tests, and can be under half the real one."]}, "run_times": {"this_property": ["HSE06 single point with band energies (20 atoms, 36 k-points, bands at 7 k-points): 36 s on 32 vCPUs (AMD EPYC).", "r²SCAN single point with independent-particle optics (20 atoms, 72 k-points, 36-point k-mesh for the optics, 258 bands, k·p interpolation between the k-points): 58 s on 16 vCPUs (AMD EPYC).", "r²SCAN single point with independent-particle optics (20 atoms, 72 k-points, 1 k-point for the optics, 70 empty bands): 23 s on 16 vCPUs (AMD EPYC).", "Together these used 41 vCPU-minutes."]}}